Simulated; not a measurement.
{"formula": "MoSi2", "space_group": "P6_222", "property": "a dopant's or impurity's charge states, levels and formation energy", "of": {"defect": "I on Si's site"}, "series": ["Guests on Si's site in MoSi2 (P6_222)", "I on Si's site in different crystals"], "results": {"r²SCAN": {"method": {"name": "r²SCAN supercell at one k-point, searched from several starting structures in PBEsol, corrected for its size, and set against HSE06's band edges, with the energies of the states that are stable or nearly so from a larger supercell of 162 atoms at four k-points", "program": "VASP 6.6.1 for the supercells and the alignment of the band edges, and our DFT code for the host's permittivities, gap in HSE06 and competing phases, with our own scripts for the search, the relaxations and the size correction", "known_error": "As it's run here, against 16 measured levels of s and p elements on a site (12 in Si or Ge), this method was 0.09 eV off on average, or 7% of the gap (34% at worst), where guessing mid-gap is 31% off. That passed our mark. It gave no value for 2 more. For impurities of all sorts it missed our pass mark in Ge, since it lacked over a fifth of the levels and it often mistook the change from one guest to another: 29 levels were 24% of the gap off on average, and mostly too high. The tests of the method as it's run here weren't blind: the calculation, and our rules for which values count, were refined after results on those cases had been seen, though nothing was fitted to them. Formation energies were checked only for 8 interstitial 3d metals in Si, and were 0.43 eV (16%) from measured ones on average, and mostly too low.", "formation_energies": "They are VASP's, all lowered by 0.01 eV, which is our DFT code's difference from it on single points at a charge of +3, each with its own elements. That is because VASP's PAW files here are lighter."}, "values": {"host_band_gap_in_HSE06_eV": 0.54, "stable_charges": null, "transition_levels": [{"charges": "+3/0", "above_valence_band_eV": null, "below_conduction_band_eV": null}], "formation_energy_with_fermi_level_at_valence_band_top_eV": {"+3": 7.24, "+2": 7.68, "+1": 8.1, "0": null}, "formation_energy_with_fermi_level_in_mid_gap_eV": 8.05, "growth_for_these_energies": {"favours_the_defect": "most", "chemical_potentials_from_elements_at_0_K_eV": {"I": -1.06, "Si": -0.49}, "in_equilibrium_with": ["I₂ gas at 1000 K and 1 bar", "solid Mo₅Si₃ from the Materials Project"]}}, "bader_charges": {"method": "Bader's partition of r²SCAN's density in our DFT code, on VASP's structures and spins, in units of e. They are usually much smaller than formal charges.", "doubt": "For this defect, or for many in silicon, our DFT code warned of the partition, or left some electrons in basins without a nucleus. So all these charges may be far off.", "by_the_cell's_charge": {"+3": {"guest": -0.37, "atom_that_it_replaces": -0.09, "nearest_neighbours": [{"element": "Mo", "count": 5, "mean_charge": 0.27, "in_the_perfect_crystal": 0.18}, {"element": "Si", "count": 6, "mean_charge": -0.04, "in_the_perfect_crystal": -0.09}]}, "−1": {"guest": -0.34, "atom_that_it_replaces": -0.09, "nearest_neighbours": [{"element": "Mo", "count": 5, "mean_charge": 0.19, "in_the_perfect_crystal": 0.18}, {"element": "Si", "count": 7, "mean_charge": -0.12, "in_the_perfect_crystal": -0.09}]}}}, "second_code": {"method": "Our DFT code repeated the stable states in r²SCAN as single points on VASP's structures and spins, with its own PAW files and its own energies of the elements. It then searched each for a lower electronic state, with the spin free and the atoms held. The structures, the band edges, any change in a larger supercell and any hydrogen-like estimate are taken from the first calculation, so those aren't checked.", "formation_energy_from_the_elements_in_mid_gap": {"VASP_eV": 7.49, "dft_eV": 7.47, "difference_as_percent": -0.2}, "search_by_charge": {"+3": "It found no state more than 0.05 eV lower.", "−1": "It found no state more than 0.05 eV lower."}}}, "HSE06": {"method": {"name": "HSE06 supercell at one k-point, with the atoms relaxed from where r²SCAN left them after a search in PBEsol, and corrected for its size, with r²SCAN's changes of energy in a larger supercell of 162 atoms at four k-points", "program": "Our DFT code, after the semilocal runs in VASP 6.6.1, with our own scripts for the search, the relaxations and the size correction", "known_error": "As it's run here, against 18 measured levels of s and p elements on a site (13 in Si or Ge), this method was 0.08 eV off on average, or 9% of the gap (36% at worst), and mostly too high, where guessing mid-gap is 32% off. That passed our mark. For impurities of all sorts it missed our pass mark in Ge, since it lacked over a fifth of the levels and it often mistook the change from one guest to another: 30 levels were 24% of the gap off on average, and mostly too high. The tests of the method as it's run here weren't blind: the calculation, and our rules for which values count, were refined after results on those cases had been seen, though nothing was fitted to them."}, "values": {"host_band_gap_eV": 0.54, "stable_charges": null, "transition_levels": [{"charges": "+3/+2", "above_valence_band_eV": 0.3, "below_conduction_band_eV": 0.24}, {"charges": "+2/+1", "above_valence_band_eV": 0.32, "below_conduction_band_eV": 0.21}, {"charges": "+1/-1", "above_valence_band_eV": 0.38, "below_conduction_band_eV": 0.16}, {"charges": "-1/-3", "above_valence_band_eV": null, "below_conduction_band_eV": null}], "capture_of_a_carrier": {"charge_before": 2, "captures": "hole", "zero_phonon_line_eV": 0.3, "relaxation_energy_eV": 0.11, "mean_phonon_energy_meV": null, "huang_rhys_factor": null, "classical_barrier_to_nonradiative_capture_eV": null, "emission_peak_if_radiative_eV": 0.19, "emission_width_at_300_K_eV": 0.18}}}, "DD-RSH-CAM": {"method": {"name": "DD-RSH-CAM supercell at one k-point, with the atoms relaxed from where r²SCAN left them after a search in PBEsol, and corrected for its size, with r²SCAN's changes of energy in a larger supercell of 162 atoms at four k-points", "program": "Our DFT code, after the semilocal runs in VASP 6.6.1, with our own scripts for the search, the relaxations and the size correction", "known_error": "As it's run here, against 16 measured levels of s and p elements on a site (13 in Si or Ge), this method was 0.10 eV off on average, or 10% of the gap (42% at worst), and mostly too high, where guessing mid-gap is 31% off. That passed our mark. It gave no value for 2 more. For impurities of all sorts it missed our pass mark in Ge, since it lacked over a fifth of the levels and it often mistook the change from one guest to another: 30 levels were 23% of the gap off on average, and mostly too high. The tests of the method as it's run here weren't blind: the calculation, and our rules for which values count, were refined after results on those cases had been seen, though nothing was fitted to them."}, "values": {"host_band_gap_eV": 0.36, "stable_charges": [3, 2, 1, -1], "further_charges_may_be_stable": true, "transition_levels": [{"charges": "+3/+2", "above_valence_band_eV": 0.17, "below_conduction_band_eV": 0.19}, {"charges": "+2/+1", "above_valence_band_eV": 0.2, "below_conduction_band_eV": 0.16}, {"charges": "+1/-1", "above_valence_band_eV": 0.29, "below_conduction_band_eV": 0.07}], "capture_of_a_carrier": {"charge_before": 3, "captures": "electron", "zero_phonon_line_eV": 0.19, "relaxation_energy_eV": 0.08, "mean_phonon_energy_meV": null, "huang_rhys_factor": null, "classical_barrier_to_nonradiative_capture_eV": null, "emission_peak_if_radiative_eV": null, "emission_width_at_300_K_eV": null}}}}, "agreement": "This defect has no settled list of stable charges in r²SCAN or HSE06, so the functionals aren't compared on those, or on whether it has donor or acceptor levels. Of the levels that can be compared, (+1/−1) differs most: HSE06 and DD-RSH-CAM put it 70% and 81% of the way up their gaps, and differ by 11% of the gap. Levels that aren't settled in r²SCAN and HSE06 are left out of this comparison, and may differ more. These results aren't independent: the hybrids start from r²SCAN's structures and spins, or from each other's, and try no other charge, and r²SCAN takes HSE06's band edges. At a charge of +1 their spins differ, with a net moment of 2 μB in r²SCAN, 0 μB in HSE06 and 0 μB in DD-RSH-CAM.", "formation_energy_from_the_elements_in_mid_gap": {"about": "The guest comes from its element at 0 K, and any atom that it replaces returns to its own, so no compound limits their chemical potentials. The Fermi level is in the middle of HSE06's gap, and each method has its own lowest charge there. The elements have r²SCAN's structures and magnetic orders in each method, but for weak moments and moves worth under 0.05 eV, and any change that r²SCAN found in a larger supercell is added in each. Unless it's noted otherwise, the r²SCAN and rev-vdW-DF2 values are VASP's, shifted by our DFT code's difference from it on single points in r²SCAN. The HSE06 value comes from the same code and supercells as its levels, with no dispersion forces. The rev-vdW-DF2 value comes from single points in VASP on r²SCAN's structures and spins, at each charge within 0.5 eV of the lowest in r²SCAN. HSE06's and rev-vdW-DF2's formation energies haven't been checked against measurements. The charge in mid-gap is +3 in r²SCAN, −1 in rev-vdW-DF2.", "r²SCAN": {"program": "VASP, shifted towards our DFT code", "charge": 3, "energy_eV": 7.47}, "HSE06": {"no_value": "It isn't settled in this method."}, "rev-vdW-DF2": {"program": "VASP, shifted towards our DFT code", "charge": -1, "energy_eV": 7.12}, "agreement": {"on_the_sign": "they agree", "spread_eV": 0.35, "spread_as_percent_of_the_mean_size": 5}}, "explaining_quantities": {"about": "These are for the first supercell, and the charges that came out stable, except those whose energy is only an estimate. Each functional relaxes from the last one's structure, and stops once it's predicted to gain under 8 meV more (16 in r²SCAN, after its first step), so distances may be a few hundredths of an Å off its own minimum, or still the last one's. One k-point can split bonds that should be equal, by as much as 6% for a soft centre in a narrow gap, and so a splitting of that size doesn't show a real distortion. A guest's move off its site may be false too. Orbitals are Kohn–Sham ones at the supercell's one k-point, which misses the band edges, and count from that functional's own valence-band top with no correction for the cell's charge, so they aren't transition levels. The nearest atoms needn't all be bonded.", "host_band_edges_on_r²SCAN's_structure_with_the_mean_potentials_aligned": {"r²SCAN": {"valence_band_top_eV": 0.0, "conduction_band_bottom_eV": 0.16}, "HSE06": {"valence_band_top_eV": -0.21, "conduction_band_bottom_eV": 0.32}}, "host_static_permittivity_in_r²SCAN_principal_values": [47.0, 55.0, 55.0], "r²SCAN": {"moments_and_shares": "within VASP's atomic spheres", "nearest_atoms_of_the_replaced_atom_Å": {"Si": [2.54, 2.56, 2.6, 2.66, 2.68, 3.14, 3.15], "Mo": [2.56, 2.57, 2.63, 2.64, 2.67]}, "by_charge": {"+3": {"is_settled": false, "no_atom_moved_in_this_functional": true, "nearest_atoms_Å": {"Mo": [2.61, 2.62, 2.65, 2.66, 2.67], "Si": [2.75, 2.75, 2.76, 2.79, 2.81, 3.18, 3.18]}, "guest_off_its_site_Å": 0.01, "largest_move_of_a_host_atom_Å": 0.21, "the_cell's_moment_μB": 0, "highest_filled_orbital": {"eV": -0.41, "percent_on_the_guest": 0}, "lowest_empty_orbital": {"eV": 0.27, "percent_on_the_guest": 5}}, "-1": {"is_settled": false, "no_atom_moved_in_this_functional": true, "nearest_atoms_Å": {"Mo": [2.62, 2.67, 2.68, 2.78, 2.79], "Si": [2.71, 2.71, 2.77, 2.79, 2.81, 3.09, 3.15]}, "guest_off_its_site_Å": 0.13, "largest_move_of_a_host_atom_Å": 0.21, "the_cell's_moment_μB": 0, "highest_filled_orbital": {"eV": 0.08, "percent_on_the_guest": 5}, "lowest_empty_orbital": {"eV": 0.37, "percent_on_the_guest": 5}}}}, "HSE06": {"moments_and_shares": "Hirshfeld's and Voronoi's, in our DFT code", "nearest_atoms_of_the_replaced_atom_Å": {"Si": [2.54, 2.56, 2.6, 2.66, 2.68, 3.14, 3.15], "Mo": [2.56, 2.57, 2.63, 2.64, 2.67]}, "by_charge": {"+3": {"is_settled": false, "nearest_atoms_Å": {"Mo": [2.6, 2.61, 2.64, 2.64, 2.66], "Si": [2.75, 2.75, 2.76, 2.79, 2.81, 3.18, 3.19]}, "guest_off_its_site_Å": 0.01, "largest_move_of_a_host_atom_Å": 0.21, "the_cell's_moment_μB": 0, "highest_filled_orbital": {"eV": -0.43, "percent_on_the_guest": 1}, "lowest_empty_orbital": {"eV": 0.67, "percent_on_the_guest": 5}}, "+2": {"is_settled": false, "nearest_atoms_Å": {"Mo": [2.6, 2.64, 2.66, 2.67, 2.68], "Si": [2.74, 2.77, 2.77, 2.78, 2.8, 3.17, 3.19]}, "guest_off_its_site_Å": 0.02, "largest_move_of_a_host_atom_Å": 0.21, "the_cell's_moment_μB": 1, "moment_on_the_guest_μB": 0.06, "highest_filled_orbital": {"eV": 0.23, "percent_on_the_guest": 5}, "lowest_empty_orbital": {"eV": 0.64, "percent_on_the_guest": 5}}, "+1": {"is_settled": false, "nearest_atoms_Å": {"Mo": [2.61, 2.66, 2.68, 2.69, 2.74], "Si": [2.73, 2.76, 2.78, 2.78, 2.78, 3.17, 3.18]}, "guest_off_its_site_Å": 0.03, "largest_move_of_a_host_atom_Å": 0.2, "the_cell's_moment_μB": 0, "highest_filled_orbital": {"eV": 0.18, "percent_on_the_guest": 5}, "lowest_empty_orbital": {"eV": 0.71, "percent_on_the_guest": 8}}, "-1": {"is_settled": false, "nearest_atoms_Å": {"Mo": [2.6, 2.65, 2.67, 2.82, 2.85], "Si": [2.68, 2.7, 2.77, 2.82, 2.84, 3.06, 3.14]}, "guest_off_its_site_Å": 0.18, "largest_move_of_a_host_atom_Å": 0.24, "the_cell's_moment_μB": 0, "highest_filled_orbital": {"eV": 0.09, "percent_on_the_guest": 5}, "lowest_empty_orbital": {"eV": 0.7, "percent_on_the_guest": 6}}, "-3": {"is_settled": false, "nearest_atoms_Å": {"Si": [2.57, 2.73, 2.82, 2.85, 2.87, 3.04, 3.08], "Mo": [2.62, 2.64, 2.69, 2.95, 2.98]}, "guest_off_its_site_Å": 0.33, "largest_move_of_a_host_atom_Å": 0.42, "the_cell's_moment_μB": 0, "highest_filled_orbital": {"eV": 0.0, "percent_on_the_guest": 5}, "lowest_empty_orbital": {"eV": 0.78, "percent_on_the_guest": 3}}}}, "DD-RSH-CAM": {"moments_and_shares": "Hirshfeld's and Voronoi's, in our DFT code", "nearest_atoms_of_the_replaced_atom_Å": {"Si": [2.54, 2.56, 2.6, 2.66, 2.68, 3.14, 3.15], "Mo": [2.56, 2.57, 2.63, 2.64, 2.67]}, "by_charge": {"+3": {"nearest_atoms_Å": {"Mo": [2.6, 2.61, 2.64, 2.65, 2.67], "Si": [2.75, 2.76, 2.76, 2.79, 2.81, 3.18, 3.19]}, "guest_off_its_site_Å": 0.01, "largest_move_of_a_host_atom_Å": 0.21, "the_cell's_moment_μB": 0, "highest_filled_orbital": {"eV": -0.43, "percent_on_the_guest": 0}, "lowest_empty_orbital": {"eV": 0.47, "percent_on_the_guest": 5}}, "+2": {"nearest_atoms_Å": {"Mo": [2.61, 2.64, 2.67, 2.67, 2.68], "Si": [2.74, 2.76, 2.77, 2.78, 2.8, 3.17, 3.18]}, "guest_off_its_site_Å": 0.01, "largest_move_of_a_host_atom_Å": 0.21, "the_cell's_moment_μB": 1, "moment_on_the_guest_μB": 0.06, "highest_filled_orbital": {"eV": 0.17, "percent_on_the_guest": 5}, "lowest_empty_orbital": {"eV": 0.44, "percent_on_the_guest": 5}}, "+1": {"nearest_atoms_Å": {"Mo": [2.62, 2.67, 2.67, 2.7, 2.72], "Si": [2.73, 2.76, 2.78, 2.78, 2.79, 3.16, 3.18]}, "guest_off_its_site_Å": 0.03, "largest_move_of_a_host_atom_Å": 0.2, "the_cell's_moment_μB": 0, "highest_filled_orbital": {"eV": 0.13, "percent_on_the_guest": 5}, "lowest_empty_orbital": {"eV": 0.55, "percent_on_the_guest": 7}}, "-1": {"nearest_atoms_Å": {"Mo": [2.61, 2.66, 2.68, 2.8, 2.82], "Si": [2.7, 2.7, 2.77, 2.81, 2.83, 3.07, 3.15]}, "guest_off_its_site_Å": 0.16, "largest_move_of_a_host_atom_Å": 0.23, "the_cell's_moment_μB": 0, "highest_filled_orbital": {"eV": 0.06, "percent_on_the_guest": 4}, "lowest_empty_orbital": {"eV": 0.52, "percent_on_the_guest": 5}}}}}, "structure": {"host": {"relaxed_in": "r²SCAN", "relaxed_by": "our DFT code", "cell": {"a": 4.584, "c": 6.577}, "sites": [["Mo", "3c", 0.5, 0, 0], ["Si", "6i", 0.1639, 0.3278, 0]], "starting_structure": "a calculated one from the Materials Project"}, "defect_in_r²SCAN": {"supercell_vectors_Å": [[0.0, -7.94, -6.577], [0.0, -7.94, 6.577], [-9.168, 0.0, -6.577]], "the_16_nearest_atoms_from_the_guest_by_charge_Å": {"+3, not settled": [["Mo", 1.16, 0.7, 2.22], ["Mo", -1.19, 0.7, -2.23], ["Mo", 2.31, -1.3, 0.01], ["Mo", -2.32, -1.3, 0.01], ["Mo", -0.01, 2.67, 0.01], ["Si", 1.21, -0.7, -2.36], ["Si", -0.02, -2.75, 0.0], ["Si", -1.25, -0.7, 2.36], ["Si", 2.38, 1.44, 0.02], ["Si", -2.42, 1.43, -0.01], ["Si", -1.15, -1.96, -2.22], ["Si", 1.14, -1.97, 2.23], ["Si", 1.17, 2.04, -2.22], ["Si", -1.19, 2.04, 2.23], ["Mo", 1.14, -3.27, -2.19], ["Mo", -1.17, -3.26, 2.2]], "-1, not settled": [["Mo", -1.14, 0.53, -2.3], ["Mo", 0.09, 2.65, 0.23], ["Mo", -2.3, -1.38, 0.08], ["Si", 1.22, -0.81, -2.27], ["Si", -2.36, 1.35, 0.08], ["Si", 2.41, 1.35, 0.13], ["Mo", 2.39, -1.41, 0.05], ["Mo", 1.22, 0.65, 2.43], ["Si", -1.15, -0.77, 2.42], ["Si", 0.03, -2.81, 0.1], ["Si", 1.17, 1.95, -2.09], ["Si", -1.08, -2.06, -2.12], ["Si", -1.14, 1.93, 2.35], ["Si", 1.16, -2.02, 2.28], ["Si", -1.12, 3.19, -2.08], ["Mo", 3.47, 0.61, -2.11]]}}}, "notes": {"on all the methods": ["Charges from +3 to −3 were calculated, in a supercell of 72 atoms whose images lie 10.3 Å apart. There, at one mean-value k-point, away from Γ, VASP relaxed 76 defect structures with PBEsol, and then, with r²SCAN, the best at each charge that the defect held. A relaxation stops, often at its first step in the second functional, once it is predicted to gain under 4 meV more in the first or 8 meV in the second (16 after its first step), and that gain is counted. One that runs out of steps may have up to 50 meV left. The size correction (after Kumagai and Oba) uses a static permittivity of 47 to 55 by axis. That permittivity may not be converged. Of the structures in PBEsol, 28 began from random distortions, at charges of +3, +2, +1, 0, −1, −2 and −3. Where PBEsol left other forms near the best there, the lowest few were relaxed in r²SCAN too. That stage found no clearly lower state that is counted.", "Only the nearest neighbours are listed, so longer bonds may be left out.", "Every value leaves out spin–orbit coupling, which in r²SCAN hardly changes the host's gap.", "The host was relaxed with its symmetry kept. On a coarser k-mesh that both codes took, VASP's gap with the supercell's PAW files differs from our DFT code's in HSE06 by +0.002 eV (+0.4%), and in DD-RSH-CAM by −0.005 eV (−1.4%).", "DD-RSH-CAM's share of exact exchange comes from the electronic permittivity in r²SCAN, and wasn't made self-consistent. Fitted to the screening in the random-phase approximation on r²SCAN's bands, its inverse range is 1.50 Å⁻¹.", "The search can still miss a lower structure. In 91 settled defects of a random sample, twelve further random starting structures at each charge that they held lowered the least energy at some Fermi level by over 0.1 eV in 11, in r²SCAN's first supercell. The median of those falls was 0.4 eV (17% of the gap), and the largest 1.9 eV. Counting unstable charges too, 27 of 424 states fell by over 0.1 eV. This record's values include no such further random structures.", "To scale any error here, 0.1 eV is 19% of this crystal's gap in HSE06. The tests and other runs of ours that the methods' notes cite mostly used earlier builds of the programs."], "on r²SCAN": ["Aligned by the mean electrostatic potential, HSE06's valence-band top lies 0.21 eV below r²SCAN's, and its conduction-band bottom 0.16 eV above r²SCAN's, whose gap is 0.16 eV with the supercell's settings. Unless it is said below, a deep level stays put while those edges move, so its depth changes by that edge's shift.", "With r²SCAN, VASP also relaxed the states that are stable or nearly so in a larger supercell, of 162 atoms whose images lie 13.2 Å apart, and corrected them likewise. That changed their energies by −0.05 eV at +3, −0.07 eV at +2, −0.08 eV at +1, −0.11 eV at −1 and −0.09 eV at −3. In that cell they and the perfect crystal were last relaxed with four k-points in place of one, which by itself changed their energies by up to 0.10 eV, except that a state with a trapped or a widely spread carrier kept one, and takes that change from a state without it. The results include those changes, while the structures are the first cell's. Any other charge takes the change of the nearest one that was repeated. Counting from the valence-band top, the first cell alone gave (+3/−1) unsettled at 0.38 eV.", "The level (+3/0) isn't given: a further electron may well be held like the one before it, but this method can't show how deeply.", "At a charge of +3, it has 5 Mo at 2.61 to 2.67 Å and 6 Si at 2.75 to 3.18 Å, where Si had 6 Si at 2.55 to 3.14 Å and 5 Mo at 2.57 to 2.67 Å. At a charge of −1, it has 5 Mo at 2.62 to 2.79 Å and 7 Si at 2.71 to 3.15 Å, where Si had 7 Si at 2.55 to 3.20 Å and 5 Mo at 2.57 to 2.67 Å.", "These further numbers aren't settled. A state at a charge of 0 isn't counted, since a carrier might trap itself more deeply. If it is counted, then by r²SCAN's own states, at +3, +2, +1, 0, −1, −2 and −3, the metastable (+1/0) lies 0.19 eV below the conduction-band bottom, and (+3/−1) lies 0.17 eV below the conduction-band bottom. A carrier in a wide orbital is counted from its band edge there, and moves with it from r²SCAN to HSE06. The energy of so spread an electron depends on the cell. At its one k-point, the perfect crystal's lowest empty level lies 0.42 eV above the conduction-band bottom.", "Whether a charge more negative than 0 is stable isn't known, since that turns on an energy that this method can't give.", "These numbers aren't settled, and are only for information. The charges that came out stable are +3 and −1. With the Fermi level at the valence-band top, the formation energy came out at 8.64 eV or less at a charge of 0, 8.71 eV at −1 and 9.82 eV at −3. A bound isn't a run's energy, but that of the next charge with a weakly bound carrier added. Counted from the valence-band top, the runs put the level (+3/−1) at 0.37 eV.", "I₂ is taken as no richer than at 1000 K and 1 bar, and all else is at 0 K.", "The chemical potentials rest on energies at 0 K in r²SCAN, by our DFT code, of the elements, the host and any competing phases, each relaxed within its symmetry and searched for lower magnetic states in small cells. Those phases were picked from lists of known and predicted crystals by earlier calculations and learned potentials' estimates, so one may have been missed. Unmeasured cells that seem to be only the host with a little of the guest weren't counted."], "on HSE06": ["Our DFT code then relaxed the perfect cell and ten of the defect's structures in HSE06, on the same lattice. The perfect cell's atoms hardly moved. The valence-band top and the gap of 0.54 eV are HSE06's by our DFT code for the crystal's own cell, whose atoms were relaxed likewise, but on a k-mesh and with its symmetry kept. That hardly changed the gap.", "At each structure's end our DFT code searched for a lower electronic state, with the net spin free. The atoms were held in that search, so it can miss a state that is lower only once they have moved. At a charge of +1 the state that counts is that search's, with no net spin, and lies 0.10 eV below the state with two unpaired electrons from which the search began, which is part of its gain on relaxing.", "With r²SCAN, VASP also relaxed the states that are stable or nearly so in a larger supercell, of 162 atoms whose images lie 13.2 Å apart, and corrected them likewise. That changed their energies by −0.05 eV at +3, −0.07 eV at +2, −0.08 eV at +1, −0.11 eV at −1 and −0.09 eV at −3. In that cell they and the perfect crystal were last relaxed with four k-points in place of one, which by itself changed their energies by up to 0.10 eV, except that a state with a trapped or a widely spread carrier kept one, and takes that change from a state without it. HSE06 wasn't run in that cell, and its energies at those charges are given the same changes. Any other charge takes the change of the nearest one that was repeated.", "As the Fermi level rises through the gap, the defect's charge seems to go from +3 to +2, then +1, then −1, then −3. (+3/+2) lies 0.30 eV above the valence-band top and 0.24 eV below the conduction-band bottom. (+2/+1) lies 0.32 eV above the valence-band top and 0.21 eV below the conduction-band bottom. (+1/−1) lies 0.38 eV above the valence-band top and 0.16 eV below the conduction-band bottom. It takes more than one electron at once (negative U), and there the charge 0 lies 0.16 eV higher by a hydrogen-like estimate. (−1/−3) isn't settled: at a charge of −2, its hole might trap itself in so polar a crystal, and no distortion that would trap it was calculated. Whatever that state's energy, the charges −1 and −3 cross 0.45 eV above the valence-band top and 0.09 eV below the conduction-band bottom. The charge of −1 may not be stable at all, since the state at a charge of −2 may lie lower.", "Counting from the valence-band top, the study from r²SCAN's energies, in the same gap, has (+3/−1) unsettled at 0.37 eV. Not all of that study's levels are settled.", "At a charge of +3, it has 5 Mo at 2.60 to 2.66 Å and 5 Si at 2.75 to 2.81 Å, where Si had 5 Si at 2.55 to 2.67 Å and 5 Mo at 2.57 to 2.67 Å. At a charge of +2, with one unpaired electron and 46% of the atoms' spin on six Mo and one I, it has 5 Mo at 2.60 to 2.68 Å and 6 Si at 2.74 to 3.17 Å, where Si had 6 Si at 2.55 to 3.14 Å and 5 Mo at 2.57 to 2.67 Å. At a charge of +1, it has 5 Mo at 2.61 to 2.74 Å and 7 Si at 2.73 to 3.18 Å, where Si had 7 Si at 2.55 to 3.14 Å and 5 Mo at 2.57 to 2.67 Å. At a charge of −1, it has 5 Mo at 2.60 to 2.85 Å and 7 Si at 2.68 to 3.14 Å, where Si had 7 Si at 2.55 to 3.20 Å and 5 Mo at 2.57 to 2.67 Å. At a charge of −3, it has 7 Si at 2.57 to 3.08 Å and 5 Mo at 2.62 to 2.98 Å, where Si had 7 Si at 2.55 to 3.20 Å and 5 Mo at 2.57 to 2.67 Å, and lies 0.3 Å off the site.", "The defect's own relaxation in HSE06 gained 0.01 eV at +3, 0.00 eV at +2, 0.11 eV at +1, 0.03 eV at −1 and 0.05 eV at −3.", "At a charge of +2 the defect can capture a hole from the valence-band top, which frees 0.30 eV. The atoms then move, by 0.8 amu^½ Å in mass-weighted distance, and give 0.11 eV to phonons, so the emission peaks at 0.19 eV. Of that relaxation, 0.06 eV is the correction for the cell's size, mostly for the ions' polarisation beyond it. The motion and its forces are only those within the cell. They relax too little within the cell for the phonons' energy to be told from noise, but by a classical estimate the band is 0.18 eV wide at half its height at 300 K. As it came, that energy is 36 meV, for a Huang–Rhys factor of 3.1, which is only for information. The two states' parabolas cross 0.08 eV up, which is the classical barrier to capture without light. Any error in HSE06's gap passes into these energies. With so little relaxation the barrier can't be told from noise either. This hybrid's light, as it's calculated here, wasn't checked against measurement. This capture's relaxation rests on one k-point in the first supercell, and has no usable check on more. ", "That near the valence-band top, and at so high a charge, (+3/+2) may not lie in the gap at all, given the error of the correction for the cell's size.", "These further numbers aren't settled. States at a charge of 0 and −2 aren't counted, since a carrier is held only weakly or loosely, and a distortion that wasn't calculated might trap it. If they are counted, then by HSE06's own states, at +3, +2, +1, 0, −1, −2 and −3, the metastable (−2/−3) lies 0.16 eV below the conduction-band bottom, the uncounted state at a charge of −2 misses being stable by 0.07 eV and the uncounted state at a charge of 0 misses being stable by 0.03 eV.", "The charge +2 is stable by only 0.01 eV, which is within this method's error, so it may not be stable at all."], "on DD-RSH-CAM": ["Our DFT code then relaxed the perfect cell and ten of the defect's structures in DD-RSH-CAM, on the same lattice. The perfect cell's atoms hardly moved. The valence-band top and the gap of 0.36 eV are DD-RSH-CAM's by our DFT code for the crystal's own cell, whose atoms were relaxed likewise, but on a k-mesh and with its symmetry kept. That hardly changed the gap. DD-RSH-CAM's share of exact exchange falls from 100% at short range to 4% at long range, which is the inverse of the crystal's electronic permittivity, and is half way between at 0.3 Å. Where a band edge is made of d levels whose shell isn't full, DD-RSH-CAM's gap can be far too wide: by 1 to 3 eV in the monoxides from MnO to NiO (Liu et al., 2020, J. Phys.: Condens. Matter 32, 015502). In our tests it is 0.7 eV too wide in TiO₂, whose shell is empty, and in LiCoO₂, whose cobalt has no moment, it is 6.5 eV where HSE06 gives 4.2.", "At each structure's end our DFT code searched for a lower electronic state, with the net spin free. The atoms were held in that search, so it can miss a state that is lower only once they have moved. At a charge of +1 the state that counts is that search's, with no net spin, and lies 0.12 eV below the state with two unpaired electrons from which the search began, which is part of its gain on relaxing.", "With r²SCAN, VASP also relaxed the states that are stable or nearly so in a larger supercell, of 162 atoms whose images lie 13.2 Å apart, and corrected them likewise. That changed their energies by −0.05 eV at +3, −0.07 eV at +2, −0.08 eV at +1, −0.11 eV at −1 and −0.09 eV at −3. In that cell they and the perfect crystal were last relaxed with four k-points in place of one, which by itself changed their energies by up to 0.10 eV, except that a state with a trapped or a widely spread carrier kept one, and takes that change from a state without it. DD-RSH-CAM wasn't run in that cell, and its energies at those charges are given the same changes. Any other charge takes the change of the nearest one that was repeated.", "As the Fermi level rises through the gap, the defect's charge goes from +3 to +2, then +1, then −1. (+3/+2) lies 0.17 eV above the valence-band top and 0.19 eV below the conduction-band bottom. (+2/+1) lies 0.20 eV above the valence-band top and 0.16 eV below the conduction-band bottom. (+1/−1) lies 0.29 eV above the valence-band top and 0.07 eV below the conduction-band bottom. It takes more than one electron at once, but there the charge 0 lies 0.07 eV higher by a hydrogen-like estimate, so near that a negative U isn't shown.", "Counting from the valence-band top, the study from r²SCAN's energies, in HSE06's gap of 0.5 eV, has (+3/−1) unsettled at 0.37 eV. Not all of that study's levels are settled.", "At a charge of +3, it has 5 Mo at 2.60 to 2.67 Å and 5 Si at 2.75 to 2.81 Å, where Si had 5 Si at 2.55 to 2.67 Å and 5 Mo at 2.57 to 2.67 Å. At a charge of +2, with one unpaired electron and 46% of the atoms' spin on six Mo and one I, it has 5 Mo at 2.61 to 2.68 Å and 7 Si at 2.74 to 3.18 Å, where Si had 7 Si at 2.55 to 3.14 Å and 5 Mo at 2.57 to 2.67 Å. At a charge of +1, it has 5 Mo at 2.62 to 2.72 Å and 7 Si at 2.73 to 3.18 Å, where Si had 7 Si at 2.55 to 3.14 Å and 5 Mo at 2.57 to 2.67 Å. At a charge of −1, it has 5 Mo at 2.61 to 2.82 Å and 7 Si at 2.70 to 3.15 Å, where Si had 7 Si at 2.55 to 3.20 Å and 5 Mo at 2.57 to 2.67 Å.", "The defect's own relaxation in DD-RSH-CAM gained 0.00 eV at +3, 0.00 eV at +2, 0.12 eV at +1, 0.01 eV at −1 and 0.02 eV at −3.", "At a charge of +3 the defect can capture an electron from the conduction-band bottom, which frees 0.19 eV. The atoms then move, by 0.7 amu^½ Å in mass-weighted distance, and give 0.08 eV to phonons, so the emission peaks at 0.12 eV. They relax too little within the cell for the phonons' energy to be told from noise, but by a classical estimate the band is 0.15 eV wide at half its height at 300 K. As it came, that energy is 36 meV, for a Huang–Rhys factor of 2.1, which is only for information. The two states' parabolas cross 0.05 eV up, which is the classical barrier to capture without light. Any error in DD-RSH-CAM's gap passes into these energies. With so little relaxation the barrier can't be told from noise either. By these energies so much of what the capture frees goes to phonons that it would hardly give light, so its peak and width are only for information. This hybrid's light, as it's calculated here, wasn't checked against measurement. This capture's relaxation rests on one k-point in the first supercell, and has no usable check on more. ", "That near the valence-band top, and at so high a charge, (+3/+2) and (+2/+1) may not lie in the gap at all, given the error of the correction for the cell's size.", "These further numbers aren't settled. States at a charge of 0 and −2 aren't counted, since a carrier is held only weakly or loosely, and a distortion that wasn't calculated might trap it. If they are counted, then by DD-RSH-CAM's own states, at +3, +2, +1, 0, −1, −2 and −3, the uncounted state at a charge of −2 misses being stable by 0.07 eV, and the uncounted state at a charge of 0 misses being stable by 0.03 eV.", "The charge +2 is stable by only 0.01 eV, which is within this method's error, so it may not be stable at all. The level (+1/−1) lies so near the conduction-band bottom that the charge −1 may not be stable."]}, "run_times": ["HSE06 single point, with a search for lower states, in our DFT code, 2 runs (72 atoms): 116 to 204 s each on 8 vCPUs (AMD EPYC).", "HSE06 relaxation, with a search for lower states, in our DFT code, 11 runs (72 atoms): 83 to 2,685 s each on 8 vCPUs (AMD EPYC, Intel Xeon).", "HSE06 band edges of the host in our DFT code, 2 runs (9 atoms): 5 to 23 s each on 16 vCPUs (AMD EPYC, Intel Xeon).", "HSE06 relaxation of the host's own cell in our DFT code (9 atoms): 14 s on 8 vCPUs (AMD EPYC).", "DD-RSH-CAM single point, with a search for lower states, in our DFT code, 2 runs (72 atoms): 238 to 291 s each on 8 vCPUs (AMD EPYC, Intel Xeon).", "DD-RSH-CAM relaxation, with a search for lower states, in our DFT code, 11 runs (72 atoms): 83 to 3,546 s each on 8 vCPUs (AMD EPYC, Intel Xeon).", "DD-RSH-CAM band edges of the host in our DFT code (9 atoms): 10 s on 16 vCPUs (AMD EPYC).", "DD-RSH-CAM relaxation of the host's own cell in our DFT code (9 atoms): 30 s on 8 vCPUs (Intel Xeon).", "DD-RSH-CAM band edges of the host in our DFT code (9 atoms): 13 s on 8 vCPUs (AMD EPYC).", "HSE06 single point of a reference in our DFT code, 2 runs (2 to 4 atoms): 7 to 17 s each on 8 vCPUs (AMD EPYC).", "r²SCAN single point, with a search for lower states, in our DFT code, 3 runs (72 atoms): 38 to 82 s each on 8 vCPUs (AMD EPYC).", "r²SCAN single point of a reference in our DFT code, 2 runs (2 to 4 atoms): 3 to 11 s each on 8 vCPUs (AMD EPYC)."]}